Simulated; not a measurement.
{"formula": "CaNbO4", "space_group": "P-1", "property": "electric field gradients and quadrupole couplings", "method": {"name": "r²SCAN", "program": "dft", "known_error": "In our tests on 74 crystals, 83 quadrupole couplings of various elements lay typically 10% from the measured ones, and within 25% four times in five, though small ones can be far off."}, "notes": ["The gradients are for atoms at rest. Vzz is the tensor's principal value of largest size. A coupling is the size of eQVzz/h, for the isotope's tabulated quadrupole moment Q (Stone, IAEA, INDC(NDS)-0833, 2021). A site's number counts its element's sites in the structure's order.", "The remaining notes are on the crystal's structure and ground state.", "In a wide-gap oxide of Ti, V, Nb, Ta, Mo or W, the gap in r²SCAN is typically 0 to 15% below the measured edge of absorption, by our tests."], "structure": {"cell": {"a": 5.289, "b": 5.408, "c": 6.408, "alpha": 70.84, "beta": 78.31, "gamma": 83.44}, "sites": [["Ca", "2i", 0.2029, 0.4249, 0.235], ["Nb", "2i", 0.2723, 0.0827, 0.8496], ["O", "2i", 0.0158, 0.8058, 0.9269], ["O", "2i", 0.1766, 0.3476, 0.6175], ["O", "2i", 0.4873, 0.0544, 0.3848], ["O", "2i", 0.4966, 0.7532, 0.041]], "relaxed_in": "r²SCAN", "starting_structure": "a calculated one from the Alexandria database"}, "values": {"sites": {"Ca": {"Vzz_1e21_V_per_m2": -1.74, "asymmetry": 0.79, "isotope": "43Ca", "quadrupole_coupling_size_MHz": 1.72, "highest_NQR_line_MHz": 0.344}, "Nb": {"Vzz_1e21_V_per_m2": 6.1, "asymmetry": 0.31, "Vzz_axis": "at 80° to its shortest bond (to O)", "isotope": "93Nb", "quadrupole_coupling_size_MHz": 47.2, "highest_NQR_line_MHz": 7.8}, "O1": {"Vzz_1e21_V_per_m2": -0.91, "asymmetry": 0.76, "isotope": "17O", "quadrupole_coupling_size_MHz": 0.565, "highest_NQR_line_MHz": 0.155}, "O2": {"Vzz_1e21_V_per_m2": -2.58, "asymmetry": 0.1, "isotope": "17O", "quadrupole_coupling_size_MHz": 1.6, "highest_NQR_line_MHz": 0.478}, "O3": {"Vzz_1e21_V_per_m2": 27.9, "asymmetry": 0.06, "isotope": "17O", "quadrupole_coupling_size_MHz": 17.3, "highest_NQR_line_MHz": 5.18}, "O4": {"Vzz_1e21_V_per_m2": -1.02, "asymmetry": 0.5, "isotope": "17O", "quadrupole_coupling_size_MHz": 0.631, "highest_NQR_line_MHz": 0.181}}}, "ground_state": {"method": "r²SCAN", "program": "dft", "energy_above_hull_meV_per_atom": 67, "magnetic_order": "none"}, "notes_on_the_results": {"notes": ["By Löwdin's projections, Nb's d orbitals hold 3.07 electrons, and dxy + dx²−y² − (dxz + dyz)/2 − dz² is +0.08, with z along the axis of Vzz. These counts move charge from anions to cations, so they compare only between sites with like neighbours, and to about 0.03 electron. A positive imbalance makes Vzz more positive, but uneven p orbitals, which aren't counted, often outweigh it."]}, "run_times": {"this_property": ["r²SCAN single point with electric field gradients (12 atoms, 240 k-points): 5 s on 16 vCPUs (AMD EPYC).", "r²SCAN single point (12 atoms, 240 k-points): 7 s on 16 vCPUs (AMD EPYC).", "Together these used 3.2 vCPU-minutes."]}}